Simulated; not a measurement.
{"formula": "WO3", "space_group": "Pm-3m", "property": "spin–orbit splittings at the band edges", "method": {"name": "r²SCAN with spin–orbit coupling", "program": "dft", "known_error": "In our tests on 11 semiconductors with no atom heavier than tellurium, r²SCAN's split-off energies were typically 5% under the measured ones (in Carrier and Wei, arXiv:cond-mat/0403409), while its gaps are usually too narrow, and its spin splittings have had only one test against measurement (Sakano et al., arXiv:1205.3005)."}, "notes": ["The bands, and so the gap, were made self-consistent with spin–orbit coupling, with no atom moved.", "The crystal has an inversion, which with time reversal keeps every level twofold, so no band's spins are split.", "The remaining notes are on the crystal's structure and ground state.", "With spin–orbit coupling a gap in r²SCAN is usually too narrow, so it needn't be nearer the real one than the gap without."], "caution": "The crystal's structure or ground state is in some doubt; see the notes after the results.", "structure": {"cell": {"a": 3.796}, "sites": [["W", "1a", 0, 0, 0], ["O", "3d", 0.5, 0, 0]], "relaxed_in": "r²SCAN", "starting_structure": "a calculated one from the Materials Project"}, "values": {"r²SCAN_gap_without_the_coupling_eV": 0.94, "r²SCAN_gap_with_the_coupling_eV": 0.75, "valence_top_at": "R", "conduction_bottom_at": "Γ", "valence_split_off_energy_eV": 0.02, "valence_spin_splitting_meV": 0, "valence_spin_splitting_coefficient_α_eV_Å": 0, "conduction_split_off_energy_eV": 0.57, "conduction_spin_splitting_meV": 0, "conduction_spin_splitting_coefficient_α_eV_Å": 0}, "measured": ["Measured on WO3 (monoclinic): band gap 2.6 eV (approximate value).", "Measured on WO3 (P21/c): band gap 2.6 eV (bulk).", "Measured on WO3 (P21/c): band gap 2.72 eV."], "ground_state": {"method": "r²SCAN", "program": "dft", "energy_above_hull_meV_per_atom": 45, "magnetic_order": "none"}, "notes_on_the_results": {"notes": ["Without the coupling, the valence edge at R is a threefold level. With it, the edge there is fourfold, counting spins, and a twofold level lies 20 meV lower, which is the split-off energy.", "Without the coupling, the conduction edge at Γ is a threefold level. With it, the edge there is fourfold, counting spins, and a twofold level lies 571 meV higher, which is the split-off energy.", "The remaining notes are on the crystal's structure and ground state.", "The crystal lies 45 meV per atom above another structure of this formula, a measured one (COD 2106293) in space group P-1.", "At its size, the gap in r²SCAN is typically 20 to 40% too narrow, by our tests, and can be under half the real one."]}, "run_times": {"this_property": ["r²SCAN+SOC single point with band energies (4 atoms, 256 k-points, with a search for the band edges over many further k-points): 5 s on 4 vCPUs (AMD EPYC)."]}}